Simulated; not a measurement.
{"formula": "Ca10V6O25", "space_group": "P-6", "property": "phonon spectrum", "method": {"name": "harmonic phonons by finite displacements in r²SCAN", "program": "Our DFT code for the forces and phonopy 4.13 for the interpolation, with our own scripts for the force constants and sums", "known_error": "In our tests of r²SCAN, 11 of 136 crystals with a measured structure had an imaginary mode, and in 7 crystals whose lowest mode was at 20i to 73i cm⁻¹, VASP's lay within 9 cm⁻¹ of it."}, "notes": ["The force constants are from frozen waves at 4 distinct wavevectors, on a superlattice that is at least 13 Å across.", "The LO–TO splitting is from Born charges and ε∞ found by perturbation theory in our DFT code with r²SCAN.", "The zone's boundary is listed only where a wave doubles the cell.", "The dispersion's lines are in the reciprocal axes of the conventional cell, and run from Γ up to the wave that doubles the primitive cell. A point with * is interpolated, which is least sure for the lowest branches, and can make a real mode imaginary. At ζ = 0 the longitudinal modes have their shift for that direction. Only the lowest and the highest modes are listed, and … stands for the rest.", "A negative frequency is an imaginary one.", "The remaining notes are on the crystal's structure and ground state.", "In our tests on thirteen oxides of pentavalent V, the gap in r²SCAN was from 13% narrower than the measured one to 30% wider, and more often wider."], "caution": "Some of these results are doubtful; see the notes after them.", "values": {"has_imaginary_modes": true, "most_imaginary_frequency_cm-1": -20, "most_imaginary_at": "Γ", "highest_frequency_cm-1": 956, "optical_frequencies_at_gamma_cm-1": [-20, -20, 63, 77, 84, 84, 90, 90, 100, 100, 102, 109, 112, 112, 116, 116, 124, 128, 128, 138, 146, 146, 151, 155, 163, 163, 174, 174, 178, 179, 189, 189, 195, 195, 195, 197, 197, 202, 204, 204, 212, 216, 216, 219, 223, 223, 233, 233, 234, 236, 244, 244, 249, 266, 266, 267, 267, 270, 275, 287, 308, 315, 315, 321, 345, 345, 350, 350, 351, 352, 356, 356, 360, 363, 366, 366, 374, 374, 392, 392, 398, 398, 403, 407, 407, 416, 418, 420, 420, 427, 438, 438, 451, 461, 474, 474, 783, 783, 792, 819, 826, 826, 832, 832, 835, 844, 844, 845, 845, 861, 869, 869, 876, 882, 882, 882, 892, 892, 894, 956], "frequencies_at_zone_boundary_cm-1": {"M": [32, 43, 48, 54, 63, 65, 74, 76, 83, 86, 87, 93, 97, 101, 108, 110, 112, 118, 118, 120, 128, 130, 135, 136, 140, 151, 153, 161, 168, 169, 173, 177, 178, 182, 184, 185, 192, 193, 197, 200, 200, 208, 210, 215, 219, 219, 222, 224, 227, 230, 230, 238, 242, 245, 254, 259, 265, 270, 272, 274, 280, 294, 296, 310, 314, 316, 321, 341, 344, 347, 348, 352, 353, 354, 359, 360, 361, 366, 370, 375, 377, 382, 391, 392, 400, 402, 409, 412, 416, 417, 418, 419, 426, 440, 447, 456, 471, 482, 486, 783, 791, 793, 822, 826, 829, 830, 833, 838, 847, 850, 851, 856, 858, 867, 870, 876, 877, 883, 887, 890, 916, 934, 953], "L": [45, 47, 58, 60, 62, 67, 79, 82, 88, 93, 93, 96, 100, 103, 105, 111, 114, 123, 124, 126, 137, 143, 150, 152, 153, 164, 168, 170, 171, 174, 179, 182, 183, 185, 189, 193, 195, 196, 199, 203, 204, 210, 212, 216, 218, 222, 225, 228, 232, 239, 244, 246, 248, 249, 251, 254, 256, 258, 261, 266, 269, 275, 280, 285, 292, 296, 307, 336, 344, 348, 352, 353, 355, 360, 362, 363, 367, 370, 376, 376, 380, 382, 388, 391, 399, 401, 410, 411, 414, 418, 427, 433, 436, 441, 443, 444, 458, 460, 469, 778, 786, 792, 820, 824, 828, 831, 838, 843, 848, 851, 856, 865, 867, 871, 875, 881, 887, 888, 891, 896, 904, 920, 938], "A": [61, 61, 72, 72, 73, 73, 73, 79, 86, 86, 94, 101, 105, 105, 107, 107, 117, 117, 125, 125, 133, 137, 146, 146, 148, 148, 148, 161, 161, 176, 176, 180, 180, 186, 186, 196, 196, 197, 205, 205, 208, 208, 208, 214, 214, 220, 233, 236, 236, 241, 242, 242, 245, 250, 253, 253, 265, 265, 267, 267, 267, 276, 283, 286, 296, 296, 300, 342, 346, 346, 356, 356, 357, 358, 358, 370, 370, 373, 373, 375, 385, 385, 390, 390, 394, 397, 408, 408, 413, 422, 429, 429, 438, 439, 439, 454, 454, 459, 459, 781, 781, 793, 823, 823, 826, 826, 835, 838, 838, 865, 865, 867, 869, 875, 875, 887, 887, 887, 887, 891, 905, 911, 941]}, "dispersion_cm-1": {"(ζ, 0, 0)": {"ζ = 0": [-20, -20, 0, 0, 0, 63, 77, 84, 90, 90, 90, 100, 100, 102, 109, 112, 112, 116, 118, 124, "…", 889, 892, 894, 934, 956], "ζ = 1/4*": [17, 22, 29, 34, 48, 66, 71, 82, 84, 89, 91, 99, 100, 104, 108, "…", 887, 890, 908, 934, 954], "ζ = 1/2": [32, 43, 48, 54, 63, 65, 74, 76, 83, 86, 87, 93, 97, 101, 108, "…", 887, 890, 916, 934, 953]}, "(ζ, ζ, 0)": {"ζ = 0": [-20, -20, 0, 0, 0, 63, 77, 84, 90, 90, 90, 100, 100, 102, 109, 112, 112, 116, 118, 124, "…", 889, 892, 894, 934, 956], "ζ = 1/3*": [36, 43, 59, 63, 64, 64, 68, 71, 75, 82, 87, 98, 100, 102, 105, "…", 885, 890, 919, 934, 951], "ζ = 1/2": [32, 43, 48, 54, 63, 65, 74, 76, 83, 86, 87, 93, 97, 101, 108, "…", 887, 890, 916, 934, 953]}, "(0, 0, ζ)": {"ζ = 0": [-20, -20, 0, 0, 0, 65, 77, 84, 84, 90, 90, 100, 100, 104, 109, 112, 112, 116, 116, 124, 128, 128, 138, 146, 146, "…", 882, 882, 882, 892, 892, 894, 921, 956], "ζ = 1/4*": [36, 36, 44, 44, 66, 78, 79, 79, 83, 90, 90, 95, 95, 101, 108, 114, 114, 122, 122, 131, 131, 131, 135, "…", 884, 891, 891, 898, 918, 949], "ζ = 1/2": [61, 61, 72, 72, 73, 73, 73, 79, 86, 86, 94, 101, 105, 105, 107, 107, 117, 117, 125, 125, 133, 137, 146, 146, 148, 148, 148, "…", 887, 887, 891, 905, 911, 941]}}, "density_of_states": {"bin_width_cm-1": 50, "percent_of_modes": [2, 8, 9, 12, 12, 8, 5, 12, 8, 3, 0, 0, 0, 0, 0, 2, 6, 8, 2, 0], "percent_imaginary": "<0.1"}, "mean_frequency_cm-1": null, "zero_point_energy_meV_per_atom": null, "vibrational_entropy_J_per_K_mol_atoms": null, "isochoric_heat_capacity_J_per_K_mol_atoms": null}, "structure": {"cell": {"a": 9.943, "c": 6.86}, "sites": [["Ca", "2g", 0, 0, 0.2448], ["Ca", "2h", "1/3", "2/3", 0.2513], ["Ca", "3j", 0.459, 0.1013, 0], ["Ca", "3k", 0.3834, 0.3233, 0.5], ["V", "3j", 0.0863, 0.7201, 0], ["V", "3k", 0.0263, 0.3045, 0.5], ["O", "1e", "2/3", "1/3", 0], ["O", "3j", 0.0243, 0.8506, 0], ["O", "3j", 0.19, 0.4749, 0], ["O", "3k", 0.076, 0.8802, 0.5], ["O", "3k", 0.1581, 0.4982, 0.5], ["O", "6l", 0.0216, 0.6003, 0.1979], ["O", "6l", 0.3436, 0.097, 0.3069]], "relaxed_in": "r²SCAN", "starting_structure": "a calculated one from the Alexandria database"}, "ground_state": {"method": "r²SCAN", "program": "our DFT code", "energy_above_hull_meV_per_atom": 0, "magnetic_order": "none"}, "notes_on_the_results": {"notes": ["There are imaginary modes at 1 of the 4 wavevectors that were calculated. The lowest calculated mode is 20i cm⁻¹ at Γ. It has 66% of its kinetic energy on O and 27% on Ca. O moves furthest. So the crystal would probably distort at 0 K, unless zero-point motion prevents it. Heat can make such a structure stable, which harmonic phonons can't show.", "The optical frequencies at Γ are without the shift of the longitudinal modes, which takes none above the highest.", "The sums over the modes don't count as values, since they need every mode to be real. With every imaginary mode taken as a real one of the same size, the sums over the zone give a mean frequency of 367 cm⁻¹, a zero-point energy of 68.3 meV per atom, and at 298 K an entropy of 21.3 and a heat capacity of 18.9 J/(K·mol of atoms). The lowest gap in the spectrum runs from 487 to 776 cm⁻¹.", "The remaining notes are on the crystal's structure and ground state.", "Learned potentials relaxed some other structures of this formula and put them higher, and DFT didn't calculate them, so one may still be lower."]}, "run_times": {"this_property": ["Our DFT code, r²SCAN single point, 208 runs: from 22 s (41 atoms, 48 k-points) to 95 s (82 atoms, 24 k-points) on 16 vCPUs, summing to 3.2 h.", "Our DFT code, r²SCAN DFPT permittivity and Born charges with their ground state (41 atoms, 36 k-points, further k-points of its own for the field's response): 29 s on 16 vCPUs (AMD EPYC).", "phonopy, phonon spectrum and thermal properties from given force constants (41 atoms): 11 s on 4 vCPUs (AMD EPYC).", "phonopy, phonon density of states from given force constants (41 atoms): 4 s on 4 vCPUs (AMD EPYC).", "phonopy, phonon dispersion from given force constants (41 atoms): 2 s on 4 vCPUs (AMD EPYC).", "Together these used 51 vCPU-hours."]}}